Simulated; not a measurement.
{"formula": "Y2Ni4GeSb3", "space_group": "P-4m2", "property": "Mössbauer parameters", "of": {"nucleus": "121Sb"}, "method": {"name": "r²SCAN", "program": "dft", "known_error": "In our tests its isomer shifts missed 16 measured ones by 0.5 mm/s on average, and its quadrupole couplings missed 83 measured ones of various elements, three of them Sb's, by 10% in the median."}, "notes": ["The parameters are for atoms at rest. Velocities are for the γ ray of 37.13 keV. The coupling is eQVzz, for the ground level's tabulated quadrupole moment Q of −543 mb (Stone, IAEA, INDC(NDS)-0833, 2021). A site's number counts its element's sites in the structure's order.", "The isomer shift is against InSb, from the density at the nucleus by a straight line that is fitted to the measured shifts of 16 sites. In our tests that line put InSb itself at +0.47 mm/s, and not at zero. How well it ranks similar crystals hasn't been tested.", "Spin–orbit coupling is left out, which can move the gradients at and beside Sb. In our tests it moved some heavy elements' by next to nothing, and Bi's in Bi₂Se₃ by over half."], "caution": "Some of these results are doubtful; see the notes after them.", "values": {"sites": {"Sb1": {"isomer_shift_mm_per_s": 1.49, "quadrupole_coupling_mm_per_s": 6.24, "Vzz_1e21_V_per_m2": -14.2, "asymmetry": 0, "Vzz_axis": "along c"}, "Sb2": {"isomer_shift_mm_per_s": 2.56, "quadrupole_coupling_mm_per_s": -0.19, "Vzz_1e21_V_per_m2": 0.44, "asymmetry": 0.09, "Vzz_axis": "at right angles to c"}}, "mean_isomer_shift_mm_per_s": 2.2}, "structure": {"cell": {"a": 4.279, "c": 9.962}, "sites": [["Y", "2g", 0, 0.5, 0.2501], ["Ni", "1a", 0, 0, 0], ["Ni", "1b", 0.5, 0.5, 0], ["Ni", "2g", 0, 0.5, 0.6205], ["Ge", "1c", 0.5, 0.5, 0.5], ["Sb", "1d", 0, 0, 0.5], ["Sb", "2g", 0, 0.5, 0.8674]], "relaxed_in": "r²SCAN", "starting_structure": "a guess, made by putting other elements into a known structure and scaling its cell"}, "ground_state": {"method": "r²SCAN", "program": "dft", "energy_above_hull_meV_per_atom": 63, "magnetic_order": "none"}, "notes_on_the_results": {"notes": ["At Sb2, a coarser mesh of k-points changes the quadrupole coupling by 0.01 mm/s.", "By Löwdin's projections, Sb1's valence shell holds 1.53 s and 3.53 p electrons, of which the p orbital along the axis of Vzz holds 1.32 electrons, and the two across it 1.11 each on average; Sb2's valence shell holds 1.53 s and 3.83 p electrons, of which the p orbital along the axis of Vzz holds 1.29 electrons, and the two across it 1.27 each on average. These counts move charge from anions to cations, so they compare only between sites with like neighbours, and to about 0.03 electron. In our tests such counts followed large changes of a gradient, but not always those of about 10%. In a few test crystals an s electron was worth about −19 mm/s of shift, and a p electron +1."]}, "run_times": {"this_property": ["r²SCAN single point with electric field gradients (10 atoms, 2,250 k-points): 47 s on 16 vCPUs (AMD EPYC).", "r²SCAN single point with electric field gradients (10 atoms, 1,024 k-points): 78 s on 4 vCPUs (AMD EPYC).", "r²SCAN single point (10 atoms, 486 k-points): 58 s on 4 vCPUs (AMD EPYC).", "Together these used 22 vCPU-minutes."]}}